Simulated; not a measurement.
{"material": "amorphous Zn₆₀Sn₂₃In₁₇ oxide", "nominal_atomic_percent": {"In": 7.34, "O": 56.8, "Sn": 9.94, "Zn": 25.92}, "how_its_cells_were_made": "The learned potential PET-MAD-S 1.6 cooled 6 melts of about 101 atoms (starting temperature 3300 to 4000 K) at 74 to 88 K/ps, with its pressure corrected to DFT's, to 45% of their starting temperature, and then to 300 K in a few ps. VASP, in r²SCAN+rVV10 without spin, then relaxed each glass's atoms and volume at 0 K. Springs kept the hot anions from pairing. So fast a quench leaves more disorder than a real glass has, and the composition may really crystallise or unmix.", "cell": "Number 6 of 6. One cell's values scatter about the glass's.", "atoms_in_the_cell": {"In": 6, "O": 55, "Sn": 10, "Zn": 26}, "structure": {"method": "A learned potential's quench, last relaxed in r²SCAN+rVV10 by our DFT code.", "cubic_cell_side_angstrom": 10.713, "positions_angstrom": {"In": [[10.66, 1.6, 7.07], [6.57, 7.96, 10.37], [5.95, 10.55, 5.21], [4.35, 5.32, 0.15], [6.9, 0.11, 1.67], [0.03, 5.29, 3.02]], "O": [[6.12, 1.62, 9.01], [10.64, 5.47, 8.88], [7.93, 6.4, 9.86], [10.55, 8.79, 2.59], [2.0, 9.71, 4.56], [4.39, 6.65, 3.85], [8.97, 6.29, 2.2], [3.49, 1.54, 2.94], [1.58, 6.41, 3.94], [2.46, 7.88, 9.21], [0.41, 10.42, 10.2], [5.81, 4.23, 9.82], [5.78, 4.66, 6.71], [8.28, 3.89, 8.12], [2.79, 5.06, 9.48], [4.88, 9.39, 3.79], [4.3, 1.05, 5.68], [1.5, 4.42, 6.38], [7.25, 9.9, 10.13], [2.7, 9.64, 1.29], [0.21, 7.81, 10.39], [6.55, 3.83, 3.66], [4.8, 9.14, 9.44], [1.75, 10.62, 7.96], [0.41, 7.73, 7.07], [9.43, 9.03, 8.52], [6.68, 1.05, 3.58], [9.23, 3.61, 3.18], [7.11, 8.78, 1.86], [2.66, 6.57, 1.01], [4.02, 4.17, 1.92], [6.72, 1.97, 6.08], [4.02, 9.33, 6.55], [5.88, 1.89, 1.15], [8.14, 6.37, 7.12], [9.07, 1.1, 8.4], [6.86, 9.85, 6.92], [5.21, 7.1, 0.93], [8.86, 8.88, 4.68], [8.75, 0.74, 0.92], [1.55, 1.73, 5.66], [0.25, 4.97, 0.91], [8.73, 3.47, 0.22], [0.69, 2.62, 8.72], [3.16, 6.87, 6.43], [9.47, 2.78, 5.77], [10.03, 5.8, 5.17], [7.0, 6.58, 4.19], [5.47, 6.77, 8.7], [4.24, 3.64, 4.74], [10.26, 0.93, 3.26], [1.37, 3.56, 3.22], [10.35, 10.48, 6.12], [2.86, 2.14, 0.02], [3.65, 2.62, 7.9]], "Sn": [[6.82, 5.32, 8.33], [4.02, 7.91, 7.96], [5.12, 2.67, 2.91], [1.24, 6.32, 5.93], [10.62, 9.95, 4.2], [0.8, 8.92, 8.67], [9.11, 10.55, 9.9], [4.95, 2.83, 6.45], [1.28, 6.08, 10.32], [2.64, 0.1, 6.15]], "Zn": [[3.07, 5.8, 2.79], [2.43, 2.77, 1.76], [5.49, 5.41, 4.88], [9.27, 4.59, 6.51], [4.43, 2.33, 9.7], [9.04, 5.44, 0.46], [2.35, 3.4, 4.92], [3.38, 10.35, 2.89], [8.72, 8.15, 2.71], [8.72, 9.63, 6.69], [6.99, 2.79, 10.52], [2.15, 3.87, 8.13], [6.02, 10.44, 8.61], [7.59, 2.1, 7.76], [5.78, 7.71, 2.93], [0.9, 9.09, 1.09], [9.41, 6.96, 8.5], [3.62, 8.12, 4.85], [1.64, 1.17, 9.71], [7.79, 5.13, 3.12], [9.36, 2.32, 1.77], [3.63, 8.31, 0.37], [7.87, 2.51, 4.51], [8.45, 7.09, 5.35], [9.9, 3.67, 9.37], [10.71, 2.5, 4.23]]}}, "density": {"method": "The volume that VASP's r²SCAN+rVV10 gave after the learned potential's quench.", "known_error": "It was 4% from the measured density (root mean square) in 45 oxide glasses and dense films.", "g_per_cm3": 6.02}, "thermal_conductivity": {"method": "Calculated by the harmonic theory of Allen and Feldman, in r²SCAN+rVV10 without spin, by our plane-wave PAW DFT code. That relaxed the cell's atoms again at its volume, to 0.003 eV/Å, and found its force constants by perturbation theory, at 500 eV and Γ. They were interpolated to 4×4×4 wavevectors, with the long-ranged forces of the Born charges. A mode's diffusivity sums its couplings to the others by the heat flux, and we gave that sum's delta function a Gaussian's standard deviation of 0.98 meV, which is four spacings of the lower half of the modes. The modes have Bose–Einstein statistics, and the structure is frozen at every temperature. Anharmonicity, the long free paths of sound waves, any electrons' heat and a film's interfaces are left out.", "known_error": "It usually reads low, and it failed its check on films. For about 55 bulk oxide glasses at room temperature, it gave a median 0.8 of the measured value, and 0.65 to 1.1 for eight in ten. About a quarter of those were measured as diffusivities, which we multiplied by our own heat capacities. For 19 oxide and nitride films the median was 0.8 too, but that range was 0.5 to 1.6, and it predicted the changes between one laboratory's films no better than assuming none. In–Zn and In–Ga–Zn oxides read 0.45 to 0.75, and no oxide of Hf or Zr could be checked. Other temperatures are nearly unchecked, and the cold values can be much lower still, as Si₃N₄'s was at 100 K.", "at_300_k_w_per_m_k": 0.802, "along_x_y_and_z_at_300_k_w_per_m_k": [0.814, 0.79, 0.803], "by_temperature_w_per_m_k": {"100 K": 0.479, "150 K": 0.613, "200 K": 0.702, "250 K": 0.762, "300 K": 0.802, "400 K": 0.851, "500 K": 0.877, "600 K": 0.893}}, "dielectric_response": {"method": "Perturbation theory in r²SCAN+rVV10 by our DFT code, on a shifted 2×2×2 mesh, with the ions' part from the harmonic modes at Γ. One soft mode can dominate that part in a cell.", "known_error": "These weren't themselves checked against measurements. In 356 oxide cells both constants were a median 2% above those of a method in VASP, whose static constant erred by about 25% against measured oxides. That one was 1.6 to 1.8 times too high for five of nine films with much La or Zr, and only 0.4 to 0.6 of the four highest measured constants, those of Nb₂O₅, SrTa₂O₆, LaLuO₃ and a bismuth borate.", "electronic_dielectric_constant": 4.3, "static_dielectric_constant": 14.4, "mean_born_charges_e": {"In": 3.21, "O": -2.06, "Sn": 3.86, "Zn": 2.14}}, "run_times": ["r²SCAN+rVV10 relaxation, perturbation theory with a field and Allen–Feldman sums in our DFT code (97 atoms): 568 s on 16 vCPUs (AMD EPYC)."]}